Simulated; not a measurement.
{"formula": "Ba2LaHfO6", "space_group": "C2/m", "property": "magnetocrystalline anisotropy and orbital moments", "method": {"name": "r²SCAN with spin–orbit coupling, by second variation with a local stand-in for r²SCAN's exchange–correlation kernel in the spins' response", "program": "dft", "known_error": "On 20 ferromagnetic metals in our tests, given their measured structures and orders, it had the measured easy direction for 15 and the anisotropy constant within a factor of two for 10, but another order can reverse its sign."}, "notes": ["These values belong to the calculated collinear order, which may well not be the real one, and another order would have others.", "The finest k-mesh has 1,728 points, with 99 empty bands and a smearing of 0.1 eV.", "An element's sites are numbered as they come in the structure.", "The remaining notes are on the crystal's structure and ground state.", "r²SCAN can give a metal moments that are too large, or that the real one lacks, and can choose the wrong order."], "caution": "The crystal's structure or ground state is in some doubt; see the notes after the results.", "structure": {"cell": {"a": 10.648, "b": 6.147, "c": 6.223, "beta": 124.98}, "sites": [["Ba", "4i", 0.2476, 0, 0.7383], ["La", "2a", 0, 0, 0], ["Hf", "2d", 0, 0.5, 0.5], ["O", "4i", 0.2681, 0, 0.1888], ["O", "8j", 0.0453, 0.2629, 0.3139]], "relaxed_in": "r²SCAN", "starting_structure": "a calculated one from the Alexandria database"}, "values": {"anisotropy_constant_MJ_per_m3": null}, "ground_state": {"method": "r²SCAN", "program": "dft", "energy_above_hull_meV_per_atom": 127, "magnetic_order": "ferromagnetic", "kind_of_order_is_decided_in_this_method": false}, "notes_on_the_results": {"notes": ["None of the figures below is given as a value, since it is an oxide or a halide that comes out as a metal, which is often false and then spoils the anisotropy.", "Spin–orbit coupling is added to the collinear state by second variation. In r²SCAN the spin moments within atomic spheres are O1 0.18, O2 0.15 μB. The net spin moment gives μ₀M = 0.07 T.", "The easiest direction comes out as b. Spins along [101] cost 0.0048 meV per magnetic atom more, and along [−0.01 0 1], the hardest, 0.0494. The barrier between the first two is K = 0.028 MJ/m³, to within about 0.100 from the k-points and their smearing.", "Orbital moments within atomic spheres, in second variation, with the spins along b and then along [101], and positive where parallel to the atom's spin: La 0.004 and 0.004; O1 −0.001 and 0.005 μB.", "The remaining notes are on the crystal's structure and ground state.", "The magnetic order is undecided, since the lowest states are too close to rank with confidence.", "The crystal's carriers and moments are those of holes in its anions' p bands. A functional without exact exchange spreads such holes too far, and so can a hybrid on the same symmetric structure. A real crystal would probably trap them, on single anions or in bonds between two, and not be a magnetic metal."]}, "run_times": {"this_property": ["r²SCAN single point with force-theorem magnetic anisotropy, 2 runs (10 atoms, 6×6×6 k-mesh, spin-polarised): 44 s and 2.1 min (12×12×12 k-mesh for the non-self-consistent bands) on 16 vCPUs (AMD EPYC).", "pymatgen, Ewald sums of magnetic dipoles: 1 s on 4 vCPUs (AMD EPYC).", "Together these used 46 vCPU-minutes."]}}